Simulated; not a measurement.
{"formula": "Cs2Th(BO3)2", "space_group": "R-3m", "property": "effective masses", "method": {"name": "r²SCAN without spin–orbit coupling or phonons, as the bare bands' conductivity masses, averaged over each edge's carriers at 300 K", "program": "The DFT code and BoltzTraP2 26.3.1"}, "notes": ["A carrier's mass is the harmonic mean over directions.", "The distance to the next band is the least at one k-point, among the states within 0.1 eV of the edge.", "Values are capped at 50 mₑ. A heavier mass is only rough, and the interpolation's noise can make it far too light.", "In reality an actinide's 5f bands are much changed by spin–orbit coupling and by correlation, which are left out, so the figures for any edge that is made of them are only a rough guide.", "The remaining notes are on the crystal's structure and ground state.", "The gap in r²SCAN is typically 20 to 30% too narrow, by our tests."], "caution": "Some of these results are doubtful; see the notes after them.", "values": {"electron_mass_mₑ": 0.87, "electron_masses_by_direction_mₑ": {"in the ab plane": 0.97, "along c": 0.73}, "electron_density_of_states_mass_mₑ": 1.2, "effective_density_of_conduction_states_at_300_K_per_cm3": 3.2e+19, "conduction_bottom_at": "Γ", "distance_to_the_next_conduction_band_eV": 0.0, "hole_mass_mₑ": 3.1, "hole_masses_by_direction_mₑ": {"in the ab plane": 2.1, "along c": "over 50"}, "hole_density_of_states_mass_mₑ": 4.8, "effective_density_of_valence_states_at_300_K_per_cm3": 2.6e+20, "valence_top_at": "Γ", "distance_to_the_next_valence_band_eV": 0.35}, "structure": {"cell": {"a": 5.666, "c": 20.616}, "sites": [["Cs", "6c", 0, 0, 0.2111], ["Th", "3a", 0, 0, 0], ["B", "6c", 0, 0, 0.3983], ["O", "18h", 0.141, 0.859, 0.6014]], "relaxed_in": "r²SCAN", "starting_structure": "a calculated one, made by putting other elements into a structure from the Materials Project or the Crystallography Open Database and relaxing it with the learned potential PET-OMat"}, "ground_state": {"method": "r²SCAN", "program": "dft", "energy_above_hull_meV_per_atom": 25, "magnetic_order": "none"}, "notes_on_the_results": {"notes": ["Holes, whose edge lies at Γ: 2.10 mₑ in the ab plane and 270 along c, with a harmonic mean of 3.13. Their density-of-states mass, with all bands and valleys, is 4.78 mₑ. At the edge's own wavevector, the next band lies 0.39 eV lower. Among the states within 0.1 eV of the edge, that vertical distance falls to about 0.35 eV."], "on_the_method": {"known_error": "We have no test on bands as narrow as its holes', whose masses depend strongly on the functional, and whose real carriers often hop as small polarons."}}, "run_times": {"this_property": ["r²SCAN single point with band energies, 5 runs (11 atoms, 4×4×4 k-mesh): from 8 s (bands at 1 k-point) to 23 s (bands at 31 k-points) on 4 vCPUs (Intel Xeon), summing to 75 s.", "r²SCAN single point with band energies, 2 runs (11 atoms, 4×4×4 k-mesh, bands at 320 k-points): 10 to 13 s each on 16 vCPUs (Intel Xeon).", "BoltzTraP2, band interpolation and Boltzmann transport (11 atoms, 4 bands, 210 irreducible k-points): 9 s on 4 vCPUs (AMD EPYC).", "Together these used 12 vCPU-minutes."]}}